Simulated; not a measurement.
{"formula": "BaAu2S2", "space_group": "I4_1/amd", "property": "dielectric response", "method": {"name": "r²SCAN perturbation theory for the field, and r²SCAN+rVV10 finite displacements for the vibrations, at 0 K", "program": "dft"}, "notes": ["The indices and the reflectance, at normal incidence, hold well below the gap and above the vibrations, and the polarisability is by Clausius and Mossotti's relation. A single permittivity is a mean over directions, and the single index and the reflectance follow from the mean electronic permittivity. The principal indices are listed lowest first, and the birefringence is their spread.", "Tensors have x along a and y in the plane of a and b, and a Born tensor is that of the atom at its site's listed position, with a row for each direction of the field.", "The listed frequencies are harmonic, at Γ and transverse, with each degenerate set given once. Stability away from Γ wasn't calculated.", "The values leave out spin–orbit coupling.", "The remaining notes are on the crystal's structure and ground state.", "The gap in r²SCAN+rVV10 is typically 20 to 30% too narrow, by our tests."], "values": {"static_permittivity": 13.1, "electronic_permittivity": 5.95, "ionic_permittivity": 7.12, "refractive_index": 2.44, "principal_refractive_indices": [2.433, 2.433, 2.453], "birefringence": 0.019, "reflectance_below_the_gap": 0.175, "electronic_polarisability_Å3_per_formula_unit": 19.6, "static_permittivity_tensor": [[14.3, 0, 0], [0, 14.3, 0], [0, 0, 10.5]], "electronic_permittivity_tensor": [[5.92, 0, 0], [0, 5.92, 0], [0, 0, 6.02]], "born_charges_e": [{"site": "Ba", "mean": 3.02, "tensor": [[2.93, 0, 0], [0, 2.93, 0], [0, 0, 3.2]]}, {"site": "Au", "mean": 0.15, "tensor": [[-0.51, 0, 0], [0, 0.52, 0.69], [0, 0.22, 0.45]]}, {"site": "S", "mean": -1.66, "tensor": [[-1.4, 0, 0], [0, -1.53, 0], [0, 0, -2.05]]}], "infrared_active_frequencies_cm-1": [28, 54, 63, 65, 101, 212, 324, 339], "permittivity_that_each_adds": [2.72, 0.85, 1.33, 0.14, 1.1, 0.59, 0.13, 0.27], "other_optical_frequencies_cm-1": [41, 45, 50, 52, 85, 97, 174, 310, 344, 347, 355], "highest_polar_longitudinal_frequency_cm-1": 362}, "structure": {"origin_choice": 2, "cell": {"a": 6.411, "c": 12.801}, "sites": [["Ba", "4a", 0, 0.75, 0.125], ["Au", "8d", 0, 0, 0.5], ["S", "8e", 0, 0.25, 0.1201]], "relaxed_in": "r²SCAN+rVV10", "starting_structure": "a measured one from the Crystallography Open Database"}, "ground_state": {"method": "r²SCAN+rVV10", "program": "dft", "energy_above_hull_meV_per_atom": 0, "magnetic_order": "none"}, "notes_on_the_results": {"notes": ["Of the 7.12 that the ions add to the mean permittivity, 2.72 comes from the vibration at 28 cm⁻¹ (kinetic energy 70% Au and 22% Ba), 1.33 from that at 63 cm⁻¹ (59% Au and 38% Ba) and 1.10 from that at 101 cm⁻¹ (47% Ba and 46% Au). The polar vibrations' mean frequency, weighted by what each adds and taken over inverse squares, is 41 cm⁻¹.", "The lowest optical vibration's kinetic energy is 70% Au and 22% Ba, and the highest one's 99% S.", "The structure's symmetry forbids piezoelectricity."], "on_the_method": {"known_error": "In our tests against measurements, in r²SCAN, electronic permittivities over 5, in transition metals' compounds, were typically 16% too high (12 crystals), and static ones under 20 in those compounds were 13% off (10, mostly measured at room temperature)."}}, "run_times": {"this_property": ["r²SCAN+rVV10 finite-difference Γ-point phonons with their ground state (10 atoms, 75 k-points): 33 s on 16 vCPUs (AMD EPYC).", "r²SCAN DFPT permittivity and Born charges with their ground state (10 atoms, 75 k-points, 75-point k-mesh for the density and further k-points of its own for the field's response): 20 s on 16 vCPUs (AMD EPYC).", "Together these used 14 vCPU-minutes."]}}